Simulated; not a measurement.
{"formula": "BaGa2B2O7", "space_group": "Cmcm", "property": "elastic stiffness", "method": {"name": "r²SCAN, from the stresses under strains of about 1% with the atoms relaxed, at 0 K", "program": "dft", "known_error": "In our tests of r²SCAN on semiconductors and insulators without moments, the bulk modulus was typically 6% from the measured one (167 crystals), and the shear modulus 4%, mostly too high (57)."}, "notes": ["The constants are the independent ones, in Voigt's notation, with x along a and y in the plane of a and b.", "The first three moduli are a polycrystal's, as Hill's means of Reuss's and Voigt's bounds, and they give the sound speeds and the Debye temperature. The hydrostatic bulk modulus is a single crystal's, in the limit of zero pressure. The minimum conductivity is Cahill's estimate of what vibrations alone would carry in the same solid fully disordered, at high temperature, and isn't the crystal's.", "An elastically stable crystal can still have unstable vibrations.", "The remaining notes are on the crystal's structure and ground state.", "The gap in r²SCAN is typically 20 to 30% too narrow, by our tests."], "caution": "Some of these results are doubtful; see the notes after them.", "values": {"bulk_modulus_GPa": 89.1, "shear_modulus_GPa": 35.1, "young_modulus_GPa": 93.1, "poisson_ratio": 0.33, "elastically_stable": true, "elastic_constants_GPa": {"C11": 142, "C12": 89.1, "C13": 44.5, "C22": 201, "C23": 48.7, "C33": 126, "C44": 21.7, "C55": 15.8, "C66": 70.1}, "density_g_per_cm3": 4.59, "hydrostatic_bulk_modulus_GPa": 85.6, "bulk_modulus_bounds_GPa": [85.6, 92.6], "shear_modulus_bounds_GPa": [29.6, 40.6], "universal_anisotropy_index": 1.9, "bulk_over_shear_modulus": 2.54, "young_moduli_along_x_y_z_GPa": [97.4, 141, 109], "linear_compressibilities_along_x_y_z_per_TPa": [4.16, 1.73, 5.78], "longitudinal_sound_speed_km_per_s": 5.44, "transverse_sound_speed_km_per_s": 2.77, "mean_sound_speed_km_per_s": 3.1, "debye_temperature_K": 399, "minimum_lattice_thermal_conductivity_W_per_m_K": 1.1}, "structure": {"cell": {"a": 11.707, "b": 8.73, "c": 5.81}, "sites": [["Ba", "4c", 0, 0.195, 0.25], ["Ga", "8g", 0.2085, 0.9191, 0.25], ["B", "8g", 0.1114, 0.6067, 0.25], ["O", "4c", 0, 0.6662, 0.25], ["O", "8e", 0.1336, 0, 0], ["O", "8g", 0.1336, 0.4531, 0.25], ["O", "8g", 0.1989, 0.7082, 0.25]], "relaxed_in": "r²SCAN", "starting_structure": "a measured one from the Crystallography Open Database"}, "ground_state": {"method": "r²SCAN", "program": "dft", "energy_above_hull_meV_per_atom": 0, "magnetic_order": "none"}, "notes_on_the_results": {"notes": ["The crystal is so anisotropic that its polycrystal's shear modulus, and what follows from that, is only a rough guide."]}, "run_times": {"this_property": ["r²SCAN relaxation in a fixed cell for the elastic constants, 7 runs (24 atoms, 75 k-points): from 15 s (3 steps) to 65 s (6 steps) on 4 vCPUs, summing to 5.4 min."]}}